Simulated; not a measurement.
{"material": "amorphous Hf₀.₇Y₀.₃O₁.₈₅ on 4H-SiC", "family": "amorphous insulators on GaN and silicon carbide", "design": {"channel": "4H-SiC", "host": "Hf", "guest": "Y", "share": 0.3, "nitrogen": 0}, "what": "one periodic stack of amorphous Hf₀.₇Y₀.₃O₁.₈₅ and 4H-SiC(0001), with two interfaces", "formula": "Hf23Y10C120H24O73Si120", "method": "Quenched from the melt with the learned potential PET-MAD, and partly relaxed in r²SCAN with the channel's inner planes held. The barriers use this stack's line-up, HSE06 edges for the channel, and dielectric-dependent PBE0 edges for the vibrating glass. The channel is two mirrored halves, whose backs are capped with hydrogen and face each other across a gap.", "check_against_measurements": {"summary": "Barriers for holes were compared with 18 photoemission values from three groups, mostly of simple oxides on GaN. A change of insulator within one group's values was 0.63 eV off, against 1.03 eV for predicting no change, but among the metal oxides alone it was hardly better than predicting no change. Barriers for electrons failed the same check (1.6 eV off, no better than no change), and oxynitrides, the interface's own dipole and the other properties are unchecked.", "properties": {"barrier for holes": {"bar": "missed, with an error in a change of 0.63 eV, where 0.5 was allowed and predicting no change gives 1.03", "least_change_taken_as_resolved": "0.65 eV"}}, "failed": {"barrier for electrons": "an error in a change of 1.63 eV, against a bar of 0.50 and 1.60 for predicting no change"}}, "known_limit": "Against 12 measured cases on GaN and SiC, ten of this method's conduction edges were within about 0.8 eV, as often high as low. MgO's was about 3 eV too low, and that of an oxide of Al and Ti 1.5 eV too high. So a change in the barrier for electrons between insulators was no better than predicting none.", "caveats": ["By our own rule, a cell is partly crystallised if its cations' strongest Bragg peak is over half a perfect crystal's. Glassy ones have 0.15 to 0.4 of it, and some lie between.", "The hybrid's gaps of these glasses can miss those of real films by about 2 eV either way. Silica's is 9.9 eV against a measured 8.9 (Afanas'ev and Stesmans, 2000), and MgO's barriers on GaN are 2.3 eV for holes and 0.1 for electrons, against a measured 1.2 and 2.8 (Supardan and colleagues, 2019)."], "against_photoemission": "This very pair wasn't compared. In the check's HfO₂ on 4H-SiC, the insulator's conduction edge over the channel's valence edge is 0.23 eV above one group's measured value, and the barrier for holes is 0.57 eV above one group's measured value. This design may miss by another amount.", "quench_ps": 13.8, "partly_crystallised": false, "strongest_bragg_peak_of_the_cations": 0.277, "barriers_ev": {"electrons": 0.823, "holes": 2.228}, "r2scan_gap_at_one_k_point_ev": 2.882, "largest_force_left_ev_angstrom": 0.209, "structure_from_learned_potential": {"lattice_angstrom": [[9.228, 5.328, 0.0], [-9.228, 5.328, 0.0], [0.0, 0.0, 44.327]], "sites_fractional": [["Si", 0.0078, 0.5109, 0.6194], ["Si", 0.1748, 0.8398, 0.6152], ["Si", 0.0021, 0.0045, 0.6173], ["Si", 0.1663, 0.3341, 0.6187], ["Si", 0.3385, 0.6718, 0.6177], ["Si", 0.3316, 0.1671, 0.6174], ["Si", 0.5035, 0.4991, 0.6197], ["Si", 0.666, 0.837, 0.6203], ["Si", 0.5028, 0.0097, 0.6187], ["Si", 0.6801, 0.3441, 0.6191], ["Si", 0.8368, 0.674, 0.6182], ["Si", 0.8347, 0.1688, 0.6195], ["C", 0.1719, 0.6706, 0.6035], ["C", 0.3376, 0.0063, 0.6025], ["C", 0.1675, 0.1704, 0.6034], ["C", 0.336, 0.5016, 0.6053], ["C", 0.5021, 0.8396, 0.6046], ["C", 0.5051, 0.334, 0.6053], ["C", 0.6672, 0.6696, 0.6053], ["C", 0.8343, 0.0023, 0.6047], ["C", 0.6724, 0.1737, 0.6048], ["C", 0.8412, 0.5087, 0.6041], ["C", 0.0044, 0.8387, 0.604], ["C", 0.0013, 0.3386, 0.6057], ["Si", 0.1673, 0.6667, 0.561], ["Si", 0.3345, 0.0013, 0.5607], ["Si", 0.1666, 0.1673, 0.5611], ["Si", 0.334, 0.5001, 0.5619], ["Si", 0.5004, 0.8345, 0.5618], ["Si", 0.5012, 0.3334, 0.562], ["Si", 0.6663, 0.6671, 0.5621], ["Si", 0.833, 0.0002, 0.5618], ["Si", 0.6677, 0.168, 0.5619], ["Si", 0.8346, 0.5011, 0.5615], ["Si", 0.0003, 0.8342, 0.5612], ["Si", 0.9998, 0.3342, 0.5621], ["C", 0.1667, 0.5, 0.5473], ["C", 0.3333, 0.8333, 0.5473], ["C", 0.1667, 1.0, 0.5473], ["C", 0.3333, 0.3333, 0.5473], ["C", 0.5, 0.6667, 0.5473], ["C", 0.5, 0.1667, 0.5473], ["C", 0.6667, 0.5, 0.5473], ["C", 0.8333, 0.8333, 0.5473], ["C", 0.6667, 1.0, 0.5473], ["C", 0.8333, 0.3333, 0.5473], ["C", 0.0, 0.6667, 0.5473], ["C", 0.0, 0.1667, 0.5473], ["Si", 0.1667, 0.5, 0.5046], ["Si", 0.3333, 0.8333, 0.5046], ["Si", 0.1667, 1.0, 0.5046], ["Si", 0.3333, 0.3333, 0.5046], ["Si", 0.5, 0.6667, 0.5046], ["Si", 0.5, 0.1667, 0.5046], ["Si", 0.6667, 0.5, 0.5046], ["Si", 0.8333, 0.8333, 0.5046], ["Si", 0.6667, 1.0, 0.5046], ["Si", 0.8333, 0.3333, 0.5046], ["Si", 0.0, 0.6667, 0.5046], ["Si", 0.0, 0.1667, 0.5046], ["C", 0.1667, 0.6667, 0.4904], ["C", 0.3333, 0.0, 0.4904], ["C", 0.1667, 0.1667, 0.4904], ["C", 0.3333, 0.5, 0.4904], ["C", 0.5, 0.8333, 0.4904], ["C", 0.5, 0.3333, 0.4904], ["C", 0.6667, 0.6667, 0.4904], ["C", 0.8333, 0.0, 0.4904], ["C", 0.6667, 0.1667, 0.4904], ["C", 0.8333, 0.5, 0.4904], ["C", 0.0, 0.8333, 0.4904], ["C", 0.0, 0.3333, 0.4904], ["Si", 0.1667, 0.6667, 0.4478], ["Si", 0.3333, 0.0, 0.4478], ["Si", 0.1667, 0.1667, 0.4478], ["Si", 0.3333, 0.5, 0.4478], ["Si", 0.5, 0.8333, 0.4478], ["Si", 0.5, 0.3333, 0.4478], ["Si", 0.6667, 0.6667, 0.4478], ["Si", 0.8333, 0.0, 0.4478], ["Si", 0.6667, 0.1667, 0.4478], ["Si", 0.8333, 0.5, 0.4478], ["Si", 0.0, 0.8333, 0.4478], ["Si", 0.0, 0.3333, 0.4478], ["C", 1.0, 0.5, 0.4337], ["C", 0.1667, 0.8333, 0.4337], ["C", 0.0, 0.0, 0.4337], ["C", 0.1667, 0.3333, 0.4337], ["C", 0.3333, 0.6667, 0.4337], ["C", 0.3333, 0.1667, 0.4337], ["C", 0.5, 0.5, 0.4337], ["C", 0.6667, 0.8333, 0.4337], ["C", 0.5, 1.0, 0.4337], ["C", 0.6667, 0.3333, 0.4337], ["C", 0.8333, 0.6667, 0.4337], ["C", 0.8333, 0.1667, 0.4337], ["Si", 1.0, 0.5, 0.391], ["Si", 0.1667, 0.8333, 0.391], ["Si", 0.0, 0.0, 0.391], ["Si", 0.1667, 0.3333, 0.391], ["Si", 0.3333, 0.6667, 0.391], ["Si", 0.3333, 0.1667, 0.391], ["Si", 0.5, 0.5, 0.391], ["Si", 0.6667, 0.8333, 0.391], ["Si", 0.5, 1.0, 0.391], ["Si", 0.6667, 0.3333, 0.391], ["Si", 0.8333, 0.6667, 0.391], ["Si", 0.8333, 0.1667, 0.391], ["C", 0.1667, 0.6667, 0.3768], ["C", 0.3333, 0.0, 0.3768], ["C", 0.1667, 0.1667, 0.3768], ["C", 0.3333, 0.5, 0.3768], ["C", 0.5, 0.8333, 0.3768], ["C", 0.5, 0.3333, 0.3768], ["C", 0.6667, 0.6667, 0.3768], ["C", 0.8333, 0.0, 0.3768], ["C", 0.6667, 0.1667, 0.3768], ["C", 0.8333, 0.5, 0.3768], ["C", 0.0, 0.8333, 0.3768], ["C", 0.0, 0.3333, 0.3768], ["H", 0.1667, 0.6667, 0.3527], ["H", 0.3333, 0.0, 0.3527], ["H", 0.1667, 0.1667, 0.3527], ["H", 0.3333, 0.5, 0.3527], ["H", 0.5, 0.8333, 0.3527], ["H", 0.5, 0.3333, 0.3527], ["H", 0.6667, 0.6667, 0.3527], ["H", 0.8333, 0.0, 0.3527], ["H", 0.6667, 0.1667, 0.3527], ["H", 0.8333, 0.5, 0.3527], ["H", 0.0, 0.8333, 0.3527], ["H", 0.0, 0.3333, 0.3527], ["Si", 0.9975, 0.5004, 0.0014], ["Si", 0.1641, 0.8345, 0.0002], ["Si", 0.9947, 0.0009, 0.9996], ["Si", 0.161, 0.3334, 0.0011], ["Si", 0.3289, 0.6663, 0.0008], ["Si", 0.3359, 0.1657, 0.0009], ["Si", 0.4922, 0.495, 0.9984], ["Si", 0.6639, 0.8322, 1.0], ["Si", 0.4991, 0.0014, 0.9992], ["Si", 0.6685, 0.3325, 0.9998], ["Si", 0.8368, 0.6736, 0.9956], ["Si", 0.8292, 0.165, 0.0012], ["C", 0.1636, 0.6675, 0.0147], ["C", 0.3323, 0.9988, 0.0142], ["C", 0.1662, 0.1664, 0.0135], ["C", 0.3302, 0.4995, 0.0144], ["C", 0.4979, 0.8338, 0.0137], ["C", 0.5009, 0.334, 0.0137], ["C", 0.6639, 0.6635, 0.0118], ["C", 0.8298, 0.9991, 0.0146], ["C", 0.6644, 0.1659, 0.0148], ["C", 0.8316, 0.5037, 0.0129], ["C", 0.9982, 0.8359, 0.0136], ["C", 0.9955, 0.3326, 0.015], ["Si", 0.1661, 0.6669, 0.0571], ["Si", 0.3332, 0.9997, 0.0568], ["Si", 0.1666, 0.1662, 0.0566], ["Si", 0.3332, 0.5001, 0.0568], ["Si", 0.4999, 0.8337, 0.0565], ["Si", 0.5005, 0.3339, 0.0566], ["Si", 0.6665, 0.6657, 0.0556], ["Si", 0.8326, 0.9995, 0.057], ["Si", 0.6661, 0.1664, 0.057], ["Si", 0.8328, 0.5013, 0.0561], ["Si", 0.9992, 0.8335, 0.0563], ["Si", 0.9991, 0.3332, 0.0572], ["C", 0.1667, 0.5, 0.0709], ["C", 0.3333, 0.8333, 0.0709], ["C", 0.1667, 1.0, 0.0709], ["C", 0.3333, 0.3333, 0.0709], ["C", 0.5, 0.6667, 0.0709], ["C", 0.5, 0.1667, 0.0709], ["C", 0.6667, 0.5, 0.0709], ["C", 0.8333, 0.8333, 0.0709], ["C", 0.6667, 1.0, 0.0709], ["C", 0.8333, 0.3333, 0.0709], ["C", 0.0, 0.6667, 0.0709], ["C", 0.0, 0.1667, 0.0709], ["Si", 0.1667, 0.5, 0.1136], ["Si", 0.3333, 0.8333, 0.1136], ["Si", 0.1667, 1.0, 0.1136], ["Si", 0.3333, 0.3333, 0.1136], ["Si", 0.5, 0.6667, 0.1136], ["Si", 0.5, 0.1667, 0.1136], ["Si", 0.6667, 0.5, 0.1136], ["Si", 0.8333, 0.8333, 0.1136], ["Si", 0.6667, 1.0, 0.1136], ["Si", 0.8333, 0.3333, 0.1136], ["Si", 0.0, 0.6667, 0.1136], ["Si", 0.0, 0.1667, 0.1136], ["C", 0.1667, 0.6667, 0.1278], ["C", 0.3333, 0.0, 0.1278], ["C", 0.1667, 0.1667, 0.1278], ["C", 0.3333, 0.5, 0.1278], ["C", 0.5, 0.8333, 0.1278], ["C", 0.5, 0.3333, 0.1278], ["C", 0.6667, 0.6667, 0.1278], ["C", 0.8333, 0.0, 0.1278], ["C", 0.6667, 0.1667, 0.1278], ["C", 0.8333, 0.5, 0.1278], ["C", 0.0, 0.8333, 0.1278], ["C", 0.0, 0.3333, 0.1278], ["Si", 0.1667, 0.6667, 0.1704], ["Si", 0.3333, 0.0, 0.1704], ["Si", 0.1667, 0.1667, 0.1704], ["Si", 0.3333, 0.5, 0.1704], ["Si", 0.5, 0.8333, 0.1704], ["Si", 0.5, 0.3333, 0.1704], ["Si", 0.6667, 0.6667, 0.1704], ["Si", 0.8333, 0.0, 0.1704], ["Si", 0.6667, 0.1667, 0.1704], ["Si", 0.8333, 0.5, 0.1704], ["Si", 0.0, 0.8333, 0.1704], ["Si", 0.0, 0.3333, 0.1704], ["C", 1.0, 0.5, 0.1845], ["C", 0.1667, 0.8333, 0.1845], ["C", 0.0, 0.0, 0.1845], ["C", 0.1667, 0.3333, 0.1845], ["C", 0.3333, 0.6667, 0.1845], ["C", 0.3333, 0.1667, 0.1845], ["C", 0.5, 0.5, 0.1845], ["C", 0.6667, 0.8333, 0.1845], ["C", 0.5, 1.0, 0.1845], ["C", 0.6667, 0.3333, 0.1845], ["C", 0.8333, 0.6667, 0.1845], ["C", 0.8333, 0.1667, 0.1845], ["Si", 1.0, 0.5, 0.2272], ["Si", 0.1667, 0.8333, 0.2272], ["Si", 0.0, 0.0, 0.2272], ["Si", 0.1667, 0.3333, 0.2272], ["Si", 0.3333, 0.6667, 0.2272], ["Si", 0.3333, 0.1667, 0.2272], ["Si", 0.5, 0.5, 0.2272], ["Si", 0.6667, 0.8333, 0.2272], ["Si", 0.5, 1.0, 0.2272], ["Si", 0.6667, 0.3333, 0.2272], ["Si", 0.8333, 0.6667, 0.2272], ["Si", 0.8333, 0.1667, 0.2272], ["C", 0.1667, 0.6667, 0.2414], ["C", 0.3333, 0.0, 0.2414], ["C", 0.1667, 0.1667, 0.2414], ["C", 0.3333, 0.5, 0.2414], ["C", 0.5, 0.8333, 0.2414], ["C", 0.5, 0.3333, 0.2414], ["C", 0.6667, 0.6667, 0.2414], ["C", 0.8333, 0.0, 0.2414], ["C", 0.6667, 0.1667, 0.2414], ["C", 0.8333, 0.5, 0.2414], ["C", 0.0, 0.8333, 0.2414], ["C", 0.0, 0.3333, 0.2414], ["H", 0.1667, 0.6667, 0.2656], ["H", 0.3333, 0.0, 0.2656], ["H", 0.1667, 0.1667, 0.2656], ["H", 0.3333, 0.5, 0.2656], ["H", 0.5, 0.8333, 0.2656], ["H", 0.5, 0.3333, 0.2656], ["H", 0.6667, 0.6667, 0.2656], ["H", 0.8333, 0.0, 0.2656], ["H", 0.6667, 0.1667, 0.2656], ["H", 0.8333, 0.5, 0.2656], ["H", 0.0, 0.8333, 0.2656], ["H", 0.0, 0.3333, 0.2656], ["O", 0.4211, 0.3913, 0.7161], ["O", 0.3191, 0.6653, 0.9641], ["O", 0.0553, 0.7573, 0.6997], ["Hf", 0.9825, 0.1526, 0.6861], ["O", 0.0613, 0.045, 0.7133], ["O", 0.845, 0.6804, 0.6549], ["O", 0.6155, 0.1793, 0.7167], ["O", 0.161, 0.8307, 0.9631], ["O", 0.8782, 0.2799, 0.7621], ["O", 0.0728, 0.2205, 0.8452], ["O", 0.77, 0.7461, 0.7581], ["Hf", 0.1816, 0.9765, 0.8084], ["O", 0.119, 0.3119, 0.7142], ["O", 0.4945, 0.4767, 0.6564], ["Y", 0.245, 0.2158, 0.7426], ["O", 0.7603, 0.9997, 0.8046], ["Hf", 0.7519, 0.3482, 0.7458], ["Hf", 0.5426, 0.328, 0.8036], ["O", 0.3118, 0.1522, 0.6545], ["O", 0.4225, 0.7281, 0.7982], ["O", 0.5121, 0.2769, 0.7573], ["O", 0.1718, 0.6375, 0.7658], ["Hf", 0.6239, 0.4515, 0.8887], ["O", 0.9736, 0.9308, 0.7967], ["Y", 0.5093, 0.2868, 0.6844], ["Y", 0.6206, 0.9781, 0.6877], ["O", 0.2799, 0.4656, 0.7661], ["O", 0.7, 0.3251, 0.908], ["O", 0.862, 0.1768, 0.9075], ["Hf", 0.5049, 0.1643, 0.9331], ["O", 0.6764, 0.3185, 0.9628], ["O", 0.5821, 0.6086, 0.8909], ["Hf", 0.8453, 0.7003, 0.796], ["O", 0.8794, 0.9054, 0.9037], ["O", 0.4624, 0.4767, 0.9613], ["Y", 0.4929, 0.6653, 0.9315], ["O", 0.3177, 0.2173, 0.8114], ["O", 0.0242, 0.4823, 0.9082], ["Hf", 0.0788, 0.4226, 0.7466], ["O", 0.5778, 0.3928, 0.8476], ["Hf", 0.7933, 0.995, 0.9302], ["O", 0.3167, 0.6808, 0.9081], ["Y", 0.1587, 0.4714, 0.8716], ["O", 0.0897, 0.7664, 0.9079], ["Y", 0.2628, 0.2129, 0.8679], ["O", 0.1077, 0.4696, 0.819], ["Hf", 0.4338, 0.8618, 0.8821], ["O", 0.705, 0.4909, 0.7156], ["O", 0.1955, 0.8512, 0.6521], ["Y", 0.5307, 0.649, 0.8345], ["O", 0.7627, 0.4824, 0.781], ["O", 0.834, 0.1588, 0.6569], ["Hf", 0.2667, 0.281, 0.9372], ["O", 0.8609, 0.7003, 0.9592], ["O", 0.9317, 0.4602, 0.7193], ["Hf", 0.0226, 0.8817, 0.9296], ["O", 0.5163, 0.6736, 0.7269], ["O", 0.3318, 0.6693, 0.6555], ["O", 0.336, 0.4475, 0.843], ["O", 0.3276, 0.0925, 0.7083], ["Hf", 0.871, 0.5577, 0.6847], ["Hf", 0.1525, 0.6614, 0.9349], ["Hf", 0.431, 0.0522, 0.7425], ["O", 0.3542, 0.1724, 0.9633], ["O", 0.7097, 0.3734, 0.6566], ["O", 0.0115, 0.0124, 0.6554], ["O", 0.0237, 0.5413, 0.6572], ["O", 0.5699, 0.882, 0.8486], ["O", 0.2299, 0.5847, 0.7142], ["Hf", 0.5906, 0.5526, 0.7454], ["O", 0.2771, 0.6967, 0.8541], ["Hf", 0.8616, 0.3303, 0.9324], ["O", 0.5949, 0.1729, 0.8047], ["Hf", 0.56, 0.9707, 0.8077], ["O", 0.5047, 0.0299, 0.655], ["O", 0.3798, 0.8645, 0.7132], ["Hf", 0.1508, 0.9756, 0.6827], ["O", 0.5525, 0.5281, 0.7914], ["O", 0.501, 0.0178, 0.9624], ["O", 0.8265, 0.1629, 0.9639], ["O", 0.1493, 0.3265, 0.9645], ["Hf", 0.3801, 0.7113, 0.7512], ["Hf", 0.2168, 0.72, 0.6852], ["O", 0.0483, 0.7416, 0.8086], ["O", 0.5975, 0.8877, 0.9099], ["Hf", 0.2063, 0.6879, 0.8114], ["Y", 0.8665, 0.0138, 0.7622], ["O", 0.4467, 0.3026, 0.9085], ["O", 0.1551, 0.3218, 0.656], ["O", 0.9795, 0.0027, 0.9625], ["O", 0.1703, 0.0913, 0.915], ["O", 0.9986, 0.4983, 0.9641], ["O", 0.12, 0.9978, 0.8499], ["O", 0.6572, 0.8454, 0.6565], ["O", 0.5179, 0.9367, 0.7615], ["Y", 0.9011, 0.9786, 0.8442], ["Y", 0.3321, 0.4863, 0.6859], ["O", 0.4326, 0.0341, 0.8975], ["O", 0.6636, 0.8345, 0.9629], ["O", 0.077, 0.2054, 0.7739], ["O", 0.7668, 0.7332, 0.8335], ["O", 0.3347, 0.9171, 0.816], ["Hf", 0.1916, 0.3435, 0.8085], ["O", 0.2501, 0.3781, 0.9017], ["O", 0.2535, 0.0225, 0.7645], ["O", 0.8171, 0.0565, 0.7146]]}, "structure_after_r2scan": {"lattice_angstrom": [[9.228, 5.328, 0.0], [-9.228, 5.328, 0.0], [0.0, 0.0, 44.327]], "sites_fractional": [["Si", 0.0049, 0.5068, 0.6191], ["Si", 0.1733, 0.8371, 0.6153], ["Si", 0.0009, 0.0015, 0.6175], ["Si", 0.164, 0.3311, 0.6186], ["Si", 0.337, 0.6687, 0.6174], ["Si", 0.3289, 0.1636, 0.6179], ["Si", 0.5022, 0.4961, 0.6195], ["Si", 0.6646, 0.8348, 0.6205], ["Si", 0.5016, 0.0081, 0.6186], ["Si", 0.677, 0.3401, 0.6189], ["Si", 0.8346, 0.6704, 0.6186], ["Si", 0.8335, 0.1662, 0.6195], ["C", 0.17, 0.6679, 0.6035], ["C", 0.3358, 0.0037, 0.6026], ["C", 0.1659, 0.1677, 0.6035], ["C", 0.3346, 0.4989, 0.6052], ["C", 0.5008, 0.8377, 0.6047], ["C", 0.5026, 0.3306, 0.6052], ["C", 0.6661, 0.6677, 0.6055], ["C", 0.8336, 0.0, 0.6048], ["C", 0.6714, 0.1711, 0.6047], ["C", 0.8386, 0.5056, 0.6042], ["C", 0.0026, 0.8356, 0.6042], ["C", 0.9996, 0.3359, 0.6055], ["Si", 0.167, 0.6664, 0.5611], ["Si", 0.3343, 0.001, 0.5608], ["Si", 0.1664, 0.1668, 0.5612], ["Si", 0.3336, 0.4995, 0.5619], ["Si", 0.5002, 0.8343, 0.5619], ["Si", 0.5006, 0.3324, 0.562], ["Si", 0.6662, 0.6668, 0.5623], ["Si", 0.833, 0.9998, 0.5619], ["Si", 0.6677, 0.1675, 0.5618], ["Si", 0.8342, 0.5007, 0.5616], ["Si", 1.0, 0.8337, 0.5613], ["Si", 0.9994, 0.3337, 0.562], ["C", 0.1667, 0.5, 0.5473], ["C", 0.3333, 0.8333, 0.5473], ["C", 0.1667, 1.0, 0.5473], ["C", 0.3333, 0.3333, 0.5473], ["C", 0.5, 0.6667, 0.5473], ["C", 0.5, 0.1667, 0.5473], ["C", 0.6667, 0.5, 0.5473], ["C", 0.8333, 0.8333, 0.5473], ["C", 0.6667, 1.0, 0.5473], ["C", 0.8333, 0.3333, 0.5473], ["C", 0.0, 0.6667, 0.5473], ["C", 0.0, 0.1667, 0.5473], ["Si", 0.1667, 0.5, 0.5046], ["Si", 0.3333, 0.8333, 0.5046], ["Si", 0.1667, 1.0, 0.5046], ["Si", 0.3333, 0.3333, 0.5046], ["Si", 0.5, 0.6667, 0.5046], ["Si", 0.5, 0.1667, 0.5046], ["Si", 0.6667, 0.5, 0.5046], ["Si", 0.8333, 0.8333, 0.5046], ["Si", 0.6667, 1.0, 0.5046], ["Si", 0.8333, 0.3333, 0.5046], ["Si", 0.0, 0.6667, 0.5046], ["Si", 0.0, 0.1667, 0.5046], ["C", 0.1667, 0.6667, 0.4904], ["C", 0.3333, 0.0, 0.4904], ["C", 0.1667, 0.1667, 0.4904], ["C", 0.3333, 0.5, 0.4904], ["C", 0.5, 0.8333, 0.4904], ["C", 0.5, 0.3333, 0.4904], ["C", 0.6667, 0.6667, 0.4904], ["C", 0.8333, 0.0, 0.4904], ["C", 0.6667, 0.1667, 0.4904], ["C", 0.8333, 0.5, 0.4904], ["C", 0.0, 0.8333, 0.4904], ["C", 0.0, 0.3333, 0.4904], ["Si", 0.1667, 0.6667, 0.4478], ["Si", 0.3333, 0.0, 0.4478], ["Si", 0.1667, 0.1667, 0.4478], ["Si", 0.3333, 0.5, 0.4478], ["Si", 0.5, 0.8333, 0.4478], ["Si", 0.5, 0.3333, 0.4478], ["Si", 0.6667, 0.6667, 0.4478], ["Si", 0.8333, 0.0, 0.4478], ["Si", 0.6667, 0.1667, 0.4478], ["Si", 0.8333, 0.5, 0.4478], ["Si", 0.0, 0.8333, 0.4478], ["Si", 0.0, 0.3333, 0.4478], ["C", 1.0, 0.5, 0.4337], ["C", 0.1667, 0.8333, 0.4337], ["C", 0.0, 0.0, 0.4337], ["C", 0.1667, 0.3333, 0.4337], ["C", 0.3333, 0.6667, 0.4337], ["C", 0.3333, 0.1667, 0.4337], ["C", 0.5, 0.5, 0.4337], ["C", 0.6667, 0.8333, 0.4337], ["C", 0.5, 1.0, 0.4337], ["C", 0.6667, 0.3333, 0.4337], ["C", 0.8333, 0.6667, 0.4337], ["C", 0.8333, 0.1667, 0.4337], ["Si", 1.0, 0.5, 0.391], ["Si", 0.1667, 0.8333, 0.391], ["Si", 0.0, 0.0, 0.391], ["Si", 0.1667, 0.3333, 0.391], ["Si", 0.3333, 0.6667, 0.391], ["Si", 0.3333, 0.1667, 0.391], ["Si", 0.5, 0.5, 0.391], ["Si", 0.6667, 0.8333, 0.391], ["Si", 0.5, 1.0, 0.391], ["Si", 0.6667, 0.3333, 0.391], ["Si", 0.8333, 0.6667, 0.391], ["Si", 0.8333, 0.1667, 0.391], ["C", 0.1667, 0.6667, 0.3768], ["C", 0.3333, 0.0, 0.3768], ["C", 0.1667, 0.1667, 0.3768], ["C", 0.3333, 0.5, 0.3768], ["C", 0.5, 0.8333, 0.3768], ["C", 0.5, 0.3333, 0.3768], ["C", 0.6667, 0.6667, 0.3768], ["C", 0.8333, 0.0, 0.3768], ["C", 0.6667, 0.1667, 0.3768], ["C", 0.8333, 0.5, 0.3768], ["C", 0.0, 0.8333, 0.3768], ["C", 0.0, 0.3333, 0.3768], ["H", 0.1667, 0.6667, 0.3527], ["H", 0.3333, 0.0, 0.3527], ["H", 0.1667, 0.1667, 0.3527], ["H", 0.3333, 0.5, 0.3527], ["H", 0.5, 0.8333, 0.3527], ["H", 0.5, 0.3333, 0.3527], ["H", 0.6667, 0.6667, 0.3527], ["H", 0.8333, 0.0, 0.3527], ["H", 0.6667, 0.1667, 0.3527], ["H", 0.8333, 0.5, 0.3527], ["H", 0.0, 0.8333, 0.3527], ["H", 0.0, 0.3333, 0.3527], ["Si", 0.9974, 0.4979, 0.0012], ["Si", 0.1639, 0.8316, 0.0001], ["Si", 0.9943, 0.9983, 0.9997], ["Si", 0.162, 0.3311, 0.0004], ["Si", 0.3293, 0.6642, 0.0005], ["Si", 0.3355, 0.163, 0.0005], ["Si", 0.4925, 0.4925, 0.998], ["Si", 0.663, 0.8296, 0.0], ["Si", 0.4992, 0.9988, 0.9993], ["Si", 0.6675, 0.3291, 0.9995], ["Si", 0.8353, 0.6698, 0.9964], ["Si", 0.8298, 0.1632, 0.0014], ["C", 0.1639, 0.6652, 0.0145], ["C", 0.3319, 0.9967, 0.014], ["C", 0.1661, 0.1642, 0.0132], ["C", 0.3304, 0.4975, 0.014], ["C", 0.4974, 0.8315, 0.0137], ["C", 0.5004, 0.3314, 0.0133], ["C", 0.6634, 0.6614, 0.0119], ["C", 0.8295, 0.9968, 0.0146], ["C", 0.6644, 0.1637, 0.0148], ["C", 0.8311, 0.5004, 0.0129], ["C", 0.9983, 0.8336, 0.0137], ["C", 0.9968, 0.3309, 0.0147], ["Si", 0.1661, 0.6665, 0.0569], ["Si", 0.3331, 0.9993, 0.0567], ["Si", 0.1667, 0.1658, 0.0564], ["Si", 0.3331, 0.4997, 0.0565], ["Si", 0.4996, 0.8333, 0.0565], ["Si", 0.5005, 0.3335, 0.0564], ["Si", 0.6661, 0.6651, 0.0557], ["Si", 0.8324, 0.9991, 0.0569], ["Si", 0.666, 0.166, 0.0569], ["Si", 0.8325, 0.5005, 0.0561], ["Si", 0.9994, 0.8332, 0.0563], ["Si", 0.9995, 0.333, 0.0571], ["C", 0.1667, 0.5, 0.0709], ["C", 0.3333, 0.8333, 0.0709], ["C", 0.1667, 1.0, 0.0709], ["C", 0.3333, 0.3333, 0.0709], ["C", 0.5, 0.6667, 0.0709], ["C", 0.5, 0.1667, 0.0709], ["C", 0.6667, 0.5, 0.0709], ["C", 0.8333, 0.8333, 0.0709], ["C", 0.6667, 1.0, 0.0709], ["C", 0.8333, 0.3333, 0.0709], ["C", 0.0, 0.6667, 0.0709], ["C", 0.0, 0.1667, 0.0709], ["Si", 0.1667, 0.5, 0.1136], ["Si", 0.3333, 0.8333, 0.1136], ["Si", 0.1667, 1.0, 0.1136], ["Si", 0.3333, 0.3333, 0.1136], ["Si", 0.5, 0.6667, 0.1136], ["Si", 0.5, 0.1667, 0.1136], ["Si", 0.6667, 0.5, 0.1136], ["Si", 0.8333, 0.8333, 0.1136], ["Si", 0.6667, 1.0, 0.1136], ["Si", 0.8333, 0.3333, 0.1136], ["Si", 0.0, 0.6667, 0.1136], ["Si", 0.0, 0.1667, 0.1136], ["C", 0.1667, 0.6667, 0.1278], ["C", 0.3333, 0.0, 0.1278], ["C", 0.1667, 0.1667, 0.1278], ["C", 0.3333, 0.5, 0.1278], ["C", 0.5, 0.8333, 0.1278], ["C", 0.5, 0.3333, 0.1278], ["C", 0.6667, 0.6667, 0.1278], ["C", 0.8333, 0.0, 0.1278], ["C", 0.6667, 0.1667, 0.1278], ["C", 0.8333, 0.5, 0.1278], ["C", 0.0, 0.8333, 0.1278], ["C", 0.0, 0.3333, 0.1278], ["Si", 0.1667, 0.6667, 0.1704], ["Si", 0.3333, 0.0, 0.1704], ["Si", 0.1667, 0.1667, 0.1704], ["Si", 0.3333, 0.5, 0.1704], ["Si", 0.5, 0.8333, 0.1704], ["Si", 0.5, 0.3333, 0.1704], ["Si", 0.6667, 0.6667, 0.1704], ["Si", 0.8333, 0.0, 0.1704], ["Si", 0.6667, 0.1667, 0.1704], ["Si", 0.8333, 0.5, 0.1704], ["Si", 0.0, 0.8333, 0.1704], ["Si", 0.0, 0.3333, 0.1704], ["C", 1.0, 0.5, 0.1845], ["C", 0.1667, 0.8333, 0.1845], ["C", 0.0, 0.0, 0.1845], ["C", 0.1667, 0.3333, 0.1845], ["C", 0.3333, 0.6667, 0.1845], ["C", 0.3333, 0.1667, 0.1845], ["C", 0.5, 0.5, 0.1845], ["C", 0.6667, 0.8333, 0.1845], ["C", 0.5, 1.0, 0.1845], ["C", 0.6667, 0.3333, 0.1845], ["C", 0.8333, 0.6667, 0.1845], ["C", 0.8333, 0.1667, 0.1845], ["Si", 1.0, 0.5, 0.2272], ["Si", 0.1667, 0.8333, 0.2272], ["Si", 0.0, 0.0, 0.2272], ["Si", 0.1667, 0.3333, 0.2272], ["Si", 0.3333, 0.6667, 0.2272], ["Si", 0.3333, 0.1667, 0.2272], ["Si", 0.5, 0.5, 0.2272], ["Si", 0.6667, 0.8333, 0.2272], ["Si", 0.5, 1.0, 0.2272], ["Si", 0.6667, 0.3333, 0.2272], ["Si", 0.8333, 0.6667, 0.2272], ["Si", 0.8333, 0.1667, 0.2272], ["C", 0.1667, 0.6667, 0.2414], ["C", 0.3333, 0.0, 0.2414], ["C", 0.1667, 0.1667, 0.2414], ["C", 0.3333, 0.5, 0.2414], ["C", 0.5, 0.8333, 0.2414], ["C", 0.5, 0.3333, 0.2414], ["C", 0.6667, 0.6667, 0.2414], ["C", 0.8333, 0.0, 0.2414], ["C", 0.6667, 0.1667, 0.2414], ["C", 0.8333, 0.5, 0.2414], ["C", 0.0, 0.8333, 0.2414], ["C", 0.0, 0.3333, 0.2414], ["H", 0.1667, 0.6667, 0.2656], ["H", 0.3333, 0.0, 0.2656], ["H", 0.1667, 0.1667, 0.2656], ["H", 0.3333, 0.5, 0.2656], ["H", 0.5, 0.8333, 0.2656], ["H", 0.5, 0.3333, 0.2656], ["H", 0.6667, 0.6667, 0.2656], ["H", 0.8333, 0.0, 0.2656], ["H", 0.6667, 0.1667, 0.2656], ["H", 0.8333, 0.5, 0.2656], ["H", 0.0, 0.8333, 0.2656], ["H", 0.0, 0.3333, 0.2656], ["O", 0.4082, 0.3711, 0.7146], ["O", 0.3212, 0.6627, 0.9635], ["O", 0.0487, 0.7428, 0.6998], ["Hf", 0.9767, 0.1432, 0.6861], ["O", 0.0484, 0.0262, 0.7142], ["O", 0.8407, 0.6716, 0.6554], ["O", 0.6097, 0.1669, 0.7182], ["O", 0.1591, 0.8246, 0.9629], ["O", 0.9068, 0.2992, 0.7682], ["O", 0.0239, 0.1765, 0.8447], ["O", 0.7611, 0.7029, 0.7586], ["Hf", 0.1706, 0.9434, 0.8107], ["O", 0.1139, 0.2983, 0.7143], ["O", 0.4938, 0.4713, 0.656], ["Y", 0.2333, 0.2006, 0.7446], ["O", 0.7562, 0.9724, 0.7968], ["Hf", 0.7523, 0.3232, 0.7482], ["Hf", 0.5227, 0.2953, 0.804], ["O", 0.3063, 0.1443, 0.6549], ["O", 0.4331, 0.7154, 0.7944], ["O", 0.4807, 0.2662, 0.7569], ["O", 0.1808, 0.6333, 0.7653], ["Hf", 0.6105, 0.4331, 0.8873], ["O", 0.9614, 0.8835, 0.7956], ["Y", 0.5027, 0.268, 0.6851], ["Y", 0.6159, 0.9756, 0.6878], ["O", 0.2371, 0.4176, 0.7689], ["O", 0.6956, 0.3189, 0.9076], ["O", 0.854, 0.1684, 0.9081], ["Hf", 0.5028, 0.1542, 0.9326], ["O", 0.6732, 0.3119, 0.9624], ["O", 0.5525, 0.5807, 0.8877], ["Hf", 0.842, 0.6663, 0.7976], ["O", 0.8652, 0.8834, 0.9059], ["O", 0.4654, 0.4739, 0.9607], ["Y", 0.49, 0.658, 0.9314], ["O", 0.3283, 0.1585, 0.8205], ["O", 0.0241, 0.4753, 0.9086], ["Hf", 0.0815, 0.4265, 0.7438], ["O", 0.5915, 0.3858, 0.8453], ["Hf", 0.7955, 0.9898, 0.9312], ["O", 0.314, 0.6771, 0.906], ["Y", 0.1604, 0.468, 0.8729], ["O", 0.0802, 0.753, 0.9077], ["Y", 0.2217, 0.1756, 0.8664], ["O", 0.0799, 0.461, 0.8241], ["Hf", 0.4534, 0.8567, 0.8799], ["O", 0.6949, 0.4631, 0.7158], ["O", 0.1921, 0.8455, 0.6523], ["Y", 0.497, 0.5982, 0.8327], ["O", 0.7459, 0.4537, 0.7802], ["O", 0.8326, 0.1556, 0.6569], ["Hf", 0.261, 0.2661, 0.936], ["O", 0.8569, 0.6933, 0.9599], ["O", 0.9197, 0.437, 0.7184], ["Hf", 0.0122, 0.8644, 0.9306], ["O", 0.5085, 0.6443, 0.7283], ["O", 0.3295, 0.6629, 0.655], ["O", 0.2895, 0.3897, 0.8366], ["O", 0.319, 0.0745, 0.7097], ["Hf", 0.8604, 0.5422, 0.6846], ["Hf", 0.1532, 0.6571, 0.9346], ["Hf", 0.4273, 0.0454, 0.7454], ["O", 0.3522, 0.1657, 0.9627], ["O", 0.7038, 0.3646, 0.6564], ["O", 0.0088, 0.0055, 0.6556], ["O", 0.0175, 0.5321, 0.657], ["O", 0.6012, 0.8994, 0.8464], ["O", 0.2307, 0.5766, 0.7125], ["Hf", 0.576, 0.5119, 0.7463], ["O", 0.3271, 0.6693, 0.85], ["Hf", 0.8585, 0.325, 0.9326], ["O", 0.5853, 0.1461, 0.789], ["Hf", 0.5629, 0.9475, 0.8037], ["O", 0.5044, 0.0323, 0.6549], ["O", 0.3767, 0.8529, 0.7113], ["Hf", 0.1445, 0.9636, 0.6836], ["O", 0.5181, 0.48, 0.7911], ["O", 0.5007, 0.0115, 0.9624], ["O", 0.8285, 0.161, 0.9643], ["O", 0.1531, 0.3226, 0.9637], ["Hf", 0.3855, 0.709, 0.7477], ["Hf", 0.2116, 0.7104, 0.684], ["O", 0.0478, 0.7089, 0.8111], ["O", 0.6007, 0.8755, 0.909], ["Hf", 0.2151, 0.6681, 0.8109], ["Y", 0.8692, 0.9558, 0.7574], ["O", 0.4346, 0.2806, 0.9064], ["O", 0.1501, 0.3161, 0.6557], ["O", 0.977, 0.9973, 0.9626], ["O", 0.1584, 0.0743, 0.915], ["O", 0.9986, 0.4955, 0.9639], ["O", 0.0827, 0.9594, 0.8494], ["O", 0.6548, 0.8432, 0.6567], ["O", 0.5163, 0.92, 0.7575], ["Y", 0.8629, 0.9397, 0.8404], ["Y", 0.3315, 0.4749, 0.685], ["O", 0.4395, 0.0186, 0.8972], ["O", 0.6597, 0.8297, 0.963], ["O", 0.0627, 0.1427, 0.7775], ["O", 0.74, 0.6968, 0.8309], ["O", 0.3366, 0.8915, 0.8178], ["Hf", 0.1158, 0.3036, 0.8085], ["O", 0.2368, 0.3556, 0.8998], ["O", 0.2446, 0.9998, 0.7666], ["O", 0.8126, 0.0471, 0.7148]]}, "definitions": "The barrier for holes is the channel's valence edge less the insulator's, and that for electrons is the insulator's conduction edge less the channel's. By our own rule, the glass's valence edge passes over one filled level for every 20 anions, which in oxides usually puts it 0.2 to 0.7 eV under the highest, and with nitrogen can put it further. Its conduction edge passes over up to as many empty levels that are spread over fewer than ten atoms.", "run_times": ["r²SCAN and HSE06 on the channel's crystal (8 atoms): 8 s on 16 vCPUs (Intel Xeon).", "melt, quench and vibrations of the glass with PET-MAD, 6 runs (97 atoms): 1,533 to 2,542 s each on 4 vCPUs (AMD EPYC).", "r²SCAN relaxation of the glass in the DFT code, 6 runs (97 atoms): 140 to 791 s each on 16 vCPUs (AMD EPYC, Intel Xeon).", "levels of the glass in the DFT code, once with HSE06 and twice with dielectric-dependent PBE0, 6 runs (97 atoms): 467 to 721 s each on 16 vCPUs (AMD EPYC, Intel Xeon).", "melt and quench of the insulator on the channel with PET-MAD, 10 runs (274 atoms): 787 to 1,891 s each on 16 vCPUs (AMD EPYC, Intel Xeon).", "r²SCAN relaxation of the stack in the DFT code, 10 runs (370 atoms): 219 to 894 s each on 16 vCPUs (AMD EPYC, Intel Xeon)."]}